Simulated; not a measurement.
{"formula": "CoSn(SO4)2", "space_group": "P-1", "property": "electronic permittivity and Born charges", "method": {"name": "HSE06 perturbation theory, with the ions held, on the structure from r²SCAN+U (U = 2.3 eV on Co), in its magnetic order", "program": "dft", "known_error": "In our tests of HSE06 on 15 magnetic insulators, beside four in which it gave no value or didn't finish, the electronic permittivity was typically 6% from the measured one, and no crystal's mean error was much over 10%, except in two compounds of Eu, whose values were 20 and 51% too high."}, "notes": ["The indices and the reflectance, at normal incidence, hold well below the gap and above the vibrations, and the polarisability is by Clausius and Mossotti's relation. A single permittivity is a mean over directions, and the single index and the reflectance follow from the mean electronic permittivity. The principal indices are listed lowest first, and the birefringence is their spread.", "Tensors have x along a and y in the plane of a and b, and a Born tensor is that of the atom at its site's listed position, with a row for each direction of the field. An element's sites are numbered in the structure's order.", "The structure's stability wasn't tested in HSE06.", "The values leave out spin–orbit coupling.", "The remaining notes are on the crystal's structure and ground state.", "The crystal's structure is within 0.1 Å of space group C2/m.", "In our tests on oxides, the gap in r²SCAN with a U missed measured ones by 0.5 eV on average, and was about as often too wide as too narrow.", "r²SCAN+U can choose the wrong magnetic order, or give one to a crystal that really has none.", "With a U, an order of the d orbitals can distort a crystal far more than it really does."], "values": {"electronic_permittivity": 3.12, "refractive_index": 1.77, "principal_refractive_indices": [1.749, 1.773, 1.779], "birefringence": 0.031, "reflectance_below_the_gap": 0.077, "electronic_polarisability_Å3_per_formula_unit": 15.5, "electronic_permittivity_tensor": [[3.09, -0.04, -0.02], [-0.04, 3.14, 0], [-0.02, 0, 3.14]], "born_charges_e": [{"site": "Co", "mean": 2.53, "tensor": [[2.5, 0.1, 0.17], [0.11, 2.42, 0.19], [-0.37, -0.19, 2.69]]}, {"site": "Sn", "mean": 3.48, "tensor": [[3.22, -0.02, -0.06], [-0.01, 3.21, -0.03], [0.51, 0.33, 4.03]]}, {"site": "S", "mean": 4.05, "tensor": [[4.07, -0.37, 0.05], [-0.42, 4.46, 0.05], [-0.36, -0.22, 3.64]]}, {"site": "O1", "mean": -1.89, "tensor": [[-0.89, 0.18, -0.18], [0.25, -3.1, 0.15], [-0.07, 0.17, -1.67]]}, {"site": "O2", "mean": -1.57, "tensor": [[-1.66, -0.45, 0.69], [-0.43, -1.31, 0.45], [0.81, 0.55, -1.75]]}, {"site": "O3", "mean": -1.87, "tensor": [[-2.55, 0.97, 0.09], [0.92, -1.39, -0.25], [0.17, -0.15, -1.66]]}, {"site": "O4", "mean": -1.74, "tensor": [[-1.82, -0.38, -0.7], [-0.37, -1.48, -0.48], [-0.62, -0.42, -1.92]]}]}, "structure": {"cell": {"a": 4.807, "b": 4.83, "c": 7.403, "alpha": 87.06, "beta": 86.69, "gamma": 65.9}, "sites": [["Co", "1a", 0, 0, 0], ["Sn", "1b", 0, 0, 0.5], ["S", "2i", 0.3674, 0.3687, 0.7787], ["O", "2i", 0.237, 0.7078, 0.7876], ["O", "2i", 0.2472, 0.2459, 0.9327], ["O", "2i", 0.2934, 0.7509, 0.2123], ["O", "2i", 0.2984, 0.2942, 0.6001]], "relaxed_in": "r²SCAN+U (U = 2.3 eV on Co)", "starting_structure": "a calculated one from the Alexandria database"}, "ground_state": {"method": "r²SCAN+U", "program": "dft", "energy_above_hull_meV_per_atom": 49, "magnetic_order": "antiferromagnetic"}, "notes_on_the_results": {"notes": ["The remaining notes are on the crystal's structure and ground state.", "The crystal's relaxation began in space group C2/m with 12 atoms in the primitive cell, and didn't keep that symmetry."]}, "run_times": {"this_property": ["HSE06 single point (24 atoms, 12 k-points, spin-polarised): 9.2 min on 16 vCPUs (Intel Xeon).", "HSE06 DFPT permittivity and Born charges with their ground state (24 atoms, 12 k-points, further k-points of its own for the field's response, spin-polarised): 4.2 min on 32 vCPUs (Intel Xeon).", "Together these used 4.7 vCPU-hours."]}}